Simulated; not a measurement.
{"material": "amorphous Ti₅₄Zr₃₃Ta₁₃ oxide", "family": "amorphous high-κ oxides", "design": {"base": "Ti", "second": "Ta", "second_percent": 13, "third": "Zr", "third_percent": 33, "fourth": null, "fourth_percent": 0, "nitrogen": 0}, "nominal_atomic_percent": {"O": 67.37, "Ta": 4.24, "Ti": 17.62, "Zr": 10.77}, "method": "One cell of this glass, which learned potentials quenched from the melt and DFT then relaxed. One cell's values scatter about the glass's. Springs kept the hot anions from pairing. So fast a quench leaves more disorder than a real glass has, and the composition may really crystallise or unmix. VASP then calculated the cells in r²SCAN+rVV10 at one k-point, without spin. A cell counts as relaxed if no force is over 0.15 eV/Å. A learned potential proposes how the ions follow a strain or a field, and directions in which it slides are pinned. That can leave one cell's modulus a fifth too high. The moduli are Voigt's averages, an upper bound. Neighbours are counted within 1.32 times the cation's usual distance to its three nearest anions, and their means are over the cations. The mean bond length averages each kind of bond's median. The formation energy is from the elements' crystals and molecules, whose runs had their own cutoff and k-meshes, with no correction. The electrons' responses are plain r²SCAN's. The spectrum is of independent electrons on a finer mesh, with the empty bands raised by HSE06's shift. Tauc's line is fitted where α is 30,000 to 200,000 per cm, and no gap is given where it ends well below the cells' lowest transitions. The index is at 633 nm, from ε∞ in a finite field, with that spectrum's dispersion.", "check_against_measurements": {"summary": "Against measurements on dense films and bulk glasses of oxides and oxynitrides, this method's mean error, and its root-mean-square error in a change, were: density 1% low and 5% (45 cases); Young's modulus 18% low and 21% (29 cases); index 1% high and 3% (34 cases); dielectric constant κ 3% low and 37% (76 cases); Tauc gap 13% low and 23% (31 cases, and 1 with no value). Over amorphous materials of all sorts, they were 1% high and 2% for 50 bond lengths, and 1% high and 13% for 53 coordination numbers. No formation energy or thermal conductivity was compared.", "properties": {"density": {"bar": "met", "least_change_taken_as_resolved": "12%"}, "Young's modulus": {"bar": "missed, with an error in a change of 21% (23% among films), against a bar of 11% and 64% for predicting no change", "least_change_taken_as_resolved": "26%"}, "refractive index": {"bar": "missed, with an error in a change of 4.1% among films, against a bar of 3.5% and 19% for predicting no change", "least_change_taken_as_resolved": "7%"}, "dielectric constant κ": {"bar": "missed, with an error in a change of 37% (45% among films), against a bar of 15% and 90% for predicting no change", "least_change_taken_as_resolved": "57%"}, "Tauc gap": {"bar": "missed, with an error in a change of 23%, against a bar of 9% and 39% for predicting no change", "least_change_taken_as_resolved": "26%"}, "mean bond length": {"bar": "missed, with an error in a change of 2.7% among films, against a bar of 2% and 22% for predicting no change", "least_change_taken_as_resolved": "4%"}, "mean coordination number": {"bar": "missed, with an error in a change of 13% (15% among films), against a bar of 10% and 69% for predicting no change", "least_change_taken_as_resolved": "17%"}}}, "known_limit": "In the comparison with measurements, five of nine films with much La or Zr had a calculated κ of 1.6 to 1.8 times the measured one, though two of LaLuO₃ had a third too little. So a rise in κ that comes from adding either may not be real.", "atoms_in_the_cell": {"O": 69, "Ta": 6, "Ti": 17, "Zr": 10}, "density_g_per_cm3": 5.224, "youngs_modulus_gpa": 113.164, "mean_coordination": 5.848, "mean_bond_length_angstrom": 2.008, "formation_energy_ev_per_atom": -3.347, "bulk_modulus_gpa": 91.272, "shear_modulus_gpa": 43.748, "failures": [], "structure_from_the_learned_potential": {"cubic_cell_side_angstrom": 10.743, "positions_angstrom": {"O": [[0.534, 10.42, 6.994], [8.558, 3.92, 6.441], [4.903, 8.752, 5.676], [7.885, 6.108, 5.254], [2.144, 10.206, 9.409], [0.426, 2.594, 0.041], [3.322, 4.253, 3.455], [0.102, 4.477, 1.822], [10.675, 5.287, 5.974], [0.783, 6.954, 1.165], [2.181, 3.15, 6.021], [3.291, 8.51, 0.553], [6.775, 7.684, 3.162], [0.041, 2.405, 7.321], [7.915, 3.672, 3.417], [5.577, 5.41, 2.616], [5.538, 0.319, 4.899], [3.452, 6.616, 2.263], [7.992, 5.599, 1.219], [4.498, 8.911, 3.0], [5.465, 6.021, 7.187], [3.506, 9.704, 7.62], [10.08, 0.425, 9.915], [10.624, 7.815, 7.233], [9.834, 6.323, 10.287], [5.898, 7.324, 0.508], [4.319, 2.408, 4.721], [9.555, 5.843, 3.439], [1.834, 9.175, 2.839], [6.583, 9.647, 1.438], [2.124, 8.251, 6.2], [8.002, 9.247, 4.722], [5.261, 2.945, 1.989], [5.415, 4.642, 0.04], [0.819, 5.185, 8.777], [4.301, 0.687, 2.463], [5.952, 10.03, 9.07], [10.275, 3.002, 4.487], [4.793, 7.735, 8.868], [2.645, 3.053, 1.389], [4.853, 1.158, 7.135], [2.351, 1.912, 8.982], [0.343, 8.379, 9.513], [1.436, 6.488, 4.04], [9.818, 1.815, 1.937], [7.497, 2.781, 0.797], [4.432, 10.604, 0.142], [3.861, 3.935, 8.16], [8.598, 9.173, 7.797], [1.779, 0.425, 1.091], [8.225, 6.359, 8.012], [9.118, 3.095, 9.464], [2.554, 5.7, 6.526], [7.177, 0.82, 2.818], [7.608, 1.73, 5.449], [4.395, 6.387, 4.888], [5.242, 2.035, 9.889], [8.083, 1.018, 7.936], [10.046, 0.419, 4.809], [2.657, 5.499, 10.663], [5.858, 3.928, 5.788], [2.394, 7.365, 8.588], [10.193, 7.979, 4.82], [8.191, 8.562, 10.174], [7.739, 0.606, 10.653], [9.073, 7.817, 2.099], [6.865, 3.839, 8.246], [1.674, 1.975, 3.458], [2.557, 0.265, 5.288]], "Ta": [[1.481, 8.985, 7.971], [1.106, 0.9, 10.159], [9.342, 7.592, 8.931], [3.206, 9.943, 1.772], [6.919, 4.214, 1.93], [7.12, 5.28, 6.866]], "Ti": [[4.971, 8.598, 10.319], [4.95, 7.029, 3.341], [8.629, 7.42, 3.966], [7.402, 8.066, 1.15], [4.102, 10.4, 5.947], [8.972, 2.611, 7.764], [9.458, 4.604, 4.881], [9.123, 1.924, 0.124], [0.775, 2.852, 1.9], [1.356, 6.47, 9.925], [5.334, 3.751, 9.212], [3.471, 2.348, 3.09], [1.031, 6.74, 5.772], [1.819, 7.39, 2.557], [9.841, 6.03, 1.478], [7.709, 10.357, 9.053], [5.88, 2.013, 5.763]], "Zr": [[8.759, 1.689, 3.782], [3.823, 4.756, 1.364], [0.97, 1.505, 5.505], [3.995, 7.421, 6.979], [6.352, 9.795, 3.611], [4.063, 0.559, 8.939], [6.003, 1.163, 1.033], [3.835, 4.407, 5.391], [9.644, 9.49, 6.035], [1.834, 3.733, 7.915]]}}, "structure_relaxed_by_dft": {"cubic_cell_side_angstrom": 10.757, "positions_angstrom": {"O": [[0.551, 10.423, 6.996], [8.571, 3.917, 6.441], [4.911, 8.768, 5.674], [7.895, 6.115, 5.257], [2.146, 10.229, 9.417], [0.414, 2.589, 0.062], [3.317, 4.258, 3.453], [0.071, 4.469, 1.825], [10.706, 5.259, 5.992], [0.781, 6.945, 1.188], [2.202, 3.153, 6.02], [3.298, 8.524, 0.504], [6.788, 7.696, 3.176], [0.058, 2.415, 7.327], [7.925, 3.678, 3.417], [5.57, 5.412, 2.629], [5.54, 0.328, 4.914], [3.441, 6.629, 2.253], [7.98, 5.622, 1.261], [4.517, 8.917, 2.969], [5.468, 6.024, 7.147], [3.515, 9.71, 7.635], [10.088, 0.426, 9.915], [10.643, 7.82, 7.254], [9.81, 6.336, 10.327], [5.889, 7.353, 0.537], [4.333, 2.423, 4.712], [9.583, 5.858, 3.456], [1.847, 9.174, 2.833], [6.629, 9.669, 1.457], [2.132, 8.236, 6.22], [8.008, 9.267, 4.727], [5.255, 2.938, 1.994], [5.432, 4.644, 0.071], [0.81, 5.237, 8.78], [4.3, 0.673, 2.451], [5.973, 10.057, 9.055], [10.294, 3.01, 4.462], [4.84, 7.725, 8.861], [2.627, 3.061, 1.395], [4.851, 1.167, 7.151], [2.347, 1.932, 8.985], [0.339, 8.39, 9.533], [1.447, 6.493, 4.087], [9.82, 1.805, 1.936], [7.514, 2.784, 0.799], [4.46, 10.608, 0.133], [3.868, 3.949, 8.193], [8.624, 9.184, 7.818], [1.792, 0.423, 1.081], [8.238, 6.365, 8.014], [9.132, 3.097, 9.465], [2.555, 5.685, 6.565], [7.163, 0.835, 2.836], [7.609, 1.745, 5.449], [4.362, 6.416, 4.873], [5.241, 2.045, 9.906], [8.127, 1.014, 7.919], [10.053, 0.432, 4.824], [2.668, 5.497, 10.668], [5.872, 3.931, 5.789], [2.418, 7.384, 8.611], [10.192, 7.988, 4.849], [8.183, 8.578, 10.184], [7.743, 0.605, 10.66], [9.085, 7.825, 2.115], [6.868, 3.855, 8.264], [1.687, 1.962, 3.463], [2.577, 0.27, 5.302]], "Ta": [[1.485, 9.003, 7.992], [1.104, 0.92, 10.16], [9.353, 7.595, 8.948], [3.207, 9.946, 1.744], [6.915, 4.214, 1.929], [7.134, 5.274, 6.872]], "Ti": [[4.989, 8.6, 10.311], [4.954, 7.038, 3.328], [8.629, 7.419, 3.982], [7.423, 8.081, 1.162], [4.116, 10.408, 5.961], [9.006, 2.614, 7.762], [9.481, 4.602, 4.879], [9.133, 1.927, 0.118], [0.761, 2.847, 1.928], [1.38, 6.49, 9.939], [5.344, 3.768, 9.241], [3.494, 2.344, 3.084], [1.015, 6.739, 5.819], [1.807, 7.383, 2.597], [9.846, 6.038, 1.484], [7.73, 10.374, 9.057], [5.881, 2.022, 5.777]], "Zr": [[8.761, 1.684, 3.784], [3.819, 4.758, 1.376], [0.984, 1.505, 5.5], [4.001, 7.428, 6.987], [6.345, 9.807, 3.624], [4.062, 0.573, 8.952], [6.019, 1.154, 1.032], [3.849, 4.425, 5.385], [9.641, 9.514, 6.041], [1.841, 3.777, 7.902]]}}, "run_times": ["melt and quench on the learned potential PET-MAD-S 1.6 (with VASP's single points, to correct its pressure), 6 runs (98 to 102 atoms): 4,246 to 8,741 s each on 4 vCPUs (AMD EPYC).", "r²SCAN+rVV10 relaxation in VASP, 6 runs (98 to 102 atoms): 536 to 5,317 s each on 16 vCPUs (AMD EPYC, Intel Xeon).", "r²SCAN response to a field in VASP, 4 runs (98 to 101 atoms): 1,567 to 2,897 s each on 16 vCPUs (AMD EPYC).", "r²SCAN+rVV10 force constants in VASP, 4 runs (98 to 101 atoms): 576 to 1,031 s each on 16 vCPUs (AMD EPYC).", "r²SCAN+rVV10 elastic constants in VASP, 6 runs (98 to 102 atoms): 1,124 to 2,695 s each on 16 vCPUs (AMD EPYC).", "HSE06 levels in VASP, 4 runs (98 to 101 atoms): 230 to 385 s each on 16 vCPUs (AMD EPYC, Intel Xeon).", "r²SCAN optical spectrum in VASP, 4 runs (98 to 101 atoms): 812 to 1,403 s each on 16 vCPUs (AMD EPYC)."]}